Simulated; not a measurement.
{"material": "amorphous SiO₂/largely crystalline HfO₂ with an oxide layer of Nd", "family": "dipole layers between amorphous silica and largely crystalline hafnia", "design": {"dopant": "Nd", "codopant": null, "share": 50}, "added_cations_1e14_per_cm2": {"Nd": 7.26}, "method": "Learned potentials made this structure. NEP89 quenched the two films, and PET-MAD relaxed them, and then, with every mass set to 25 u, melted the middle of the stack at 5000 K, held it at 3200 K for 4.5 ps, cooled it to 1400 K in 9 ps and then to 100 K, and relaxed it. r²SCAN in our DFT code at 500 eV (PAW, Γ point, dipole correction) then relaxed it for up to 12 steps, towards 0.12 eV/Å. Atoms tagged 0 stayed where the potentials put them, and those tagged 2 moved as one body. The undoped stacks' and crystalline oxides' values were calculated beforehand in our DFT code, with the same PAW files. A threshold shift is the vacuum step of a blank, which is the same stack with a layer of HfO₂, less this stack's. The learned potential is poor for open 4f shells, so it melted La in place of Nd, and only the DFT relaxation tells the two apart. There Nd is trivalent, with its 4f electrons held in the core, so their levels are left out of the gap.", "check_against_measurements": "This method missed its check: for six elements, differences between mean shifts were 0.32 V off, where 0.25 was allowed and predicting no change gives 0.44. That supports a large change's direction, and not its size. The other quantities are unchecked. No measured shift was compared for Nd.", "limits": "There is no silicon channel, gate metal or fixed charge, and the layer was put at the interface by hand. The potentials have no explicit long-range electrostatics. PET-MAD's energies favour large dipoles more than r²SCAN's do, so it probably exaggerates differences between layers. The slab's free faces can set its gap. The melt's height is fixed by an assumed volume for each oxide, which the added thickness mostly repeats.", "note": "This is one small glass. Its step scatters from glass to glass by 0.6 to 1.2 V, depending on the layer, so only the mean of many is a prediction. A state's shares are as our DFT code divides it among the atoms, and another division would give other shares.", "caution": "Some of these results are doubtful; see the notes after them.", "zero_of_the_shifts": "The blank only adds HfO₂ to HfO₂, which should shift nothing, yet its vacuum step lies 0.26 ± 0.05 V from that of the stack with no layer, for an unknown cause. So the zero of these shifts is unsure by about that much, and those from the blank were mostly more negative than the measured ones.", "threshold_shift_of_all_cells_V": {"mean": -0.508, "standard_error": 0.069, "cells": 127, "mean_from_the_stack_with_no_layer": -0.242}, "r2SCAN": {"vacuum_step_hafnia_less_silica_eV": -1.012, "slab_gap_eV": 4.214, "highest_filled_state_shares": {"O": 0.94, "Si": 0.01, "Hf": 0.02, "Nd": 0.03}, "lowest_empty_state_shares": {"O": 0.41, "Si": 0.0, "Hf": 0.59, "Nd": 0.01}, "threshold_shift_V": -0.37, "largest_force_left_eV_per_angstrom": 0.118, "dopants": {"Nd": {"effective_coordination_number": 5.13, "oxygen_bond_angstrom": 2.379, "share_of_its_oxygens_on_Si": 0.36, "share_of_its_oxygens_on_Hf": 0.52}}, "Si_O_Si_bridges": 44, "oxygens_on_one_Si": 8, "O_O_bonds": 0}, "structure_from_the_learned_potentials": {"cell_angstrom": [10.5, 10.5, 30.0], "elements": "O O O O O O O O Si O Si O O O Si O Si O O Si O Si O O Si Si Si O O O Si O O O Si O Si O O O Si O O O O O O O O Si Si Si Si O Si O O O O Si O O Si O Si O Si O O O Si Si Hf O O Hf Hf O O O O Hf O O O O O Hf O Hf O O O O Hf O O Hf O Hf O Hf O O O O O O Hf O O O O Hf Hf Hf O Hf O O Hf O O O Hf O Hf O O O Hf Hf O O Hf O Hf O O O Hf O Hf O O O O O O Nd Nd Nd Nd O Nd O Nd O O Nd O O O Nd", "tags": "00101010110110110010100000011110010101010110100010100010111100111010101121212222121221211112112121121212221122221211212211212212212211211112121111111111111111111111", "positions_angstrom": [[5.346, 7.885, 5.777], [6.791, 5.822, 6.178], [1.68, 9.423, 14.854], [0.037, 2.566, 6.993], [7.171, 6.916, 12.293], [3.437, 4.273, 8.412], [9.129, 7.138, 10.452], [1.665, 0.792, 6.025], [3.443, 9.309, 11.338], [8.282, 2.081, 10.358], [1.586, 2.216, 6.787], [7.392, 5.271, 10.232], [0.284, 8.39, 11.802], [2.336, 8.826, 7.523], [8.35, 0.543, 9.727], [1.812, 3.539, 10.32], [7.77, 0.373, 6.626], [4.191, 5.452, 6.154], [10.378, 3.37, 12.04], [1.474, 7.513, 8.0], [8.356, 1.927, 12.966], [8.383, 5.905, 6.447], [7.542, 0.557, 8.221], [5.347, 9.317, 7.974], [9.937, 8.491, 6.237], [5.214, 8.133, 9.088], [2.143, 9.734, 6.162], [8.598, 6.523, 14.506], [3.489, 8.395, 12.644], [3.989, 8.424, 10.064], [0.46, 9.958, 11.332], [5.153, 6.782, 8.173], [8.458, 3.424, 8.312], [3.594, 2.312, 12.843], [2.932, 2.97, 9.227], [5.989, 2.1, 11.988], [5.375, 6.476, 6.576], [7.421, 0.007, 11.016], [8.534, 5.994, 8.072], [4.409, 0.106, 11.523], [9.028, 3.075, 6.814], [9.596, 9.458, 14.758], [10.031, 4.679, 9.722], [8.937, 9.77, 6.327], [0.732, 5.779, 11.629], [9.098, 7.178, 5.7], [3.725, 9.862, 5.721], [1.899, 6.135, 7.22], [9.88, 10.42, 10.117], [8.52, 4.809, 9.183], [7.54, 6.85, 10.733], [2.922, 4.879, 6.981], [5.168, 9.394, 6.345], [10.449, 7.977, 7.692], [0.402, 10.334, 14.367], [0.84, 8.941, 5.458], [6.598, 7.896, 9.935], [2.004, 9.994, 10.836], [0.351, 0.266, 12.744], [4.433, 1.715, 11.622], [6.382, 10.398, 5.912], [2.355, 1.893, 8.174], [0.214, 7.116, 10.801], [4.078, 2.333, 10.151], [9.11, 3.376, 13.12], [8.192, 1.866, 6.118], [7.454, 1.534, 11.673], [2.261, 3.598, 6.189], [1.315, 7.244, 9.601], [8.988, 4.465, 5.963], [0.526, 4.314, 10.893], [7.433, 5.905, 13.585], [3.923, 2.38, 24.117], [9.695, 5.599, 19.607], [2.634, 4.133, 24.487], [4.768, 7.75, 17.95], [1.258, 4.132, 23.017], [0.136, 9.382, 22.72], [7.915, 5.875, 22.526], [7.91, 9.377, 22.526], [3.977, 0.578, 20.438], [3.92, 9.38, 24.118], [1.188, 9.404, 18.968], [5.389, 5.881, 22.719], [5.074, 7.63, 24.538], [7.039, 4.134, 20.759], [2.662, 9.38, 22.534], [5.544, 4.168, 18.914], [3.093, 2.589, 15.701], [0.432, 4.107, 19.095], [6.722, 2.314, 18.779], [7.88, 7.629, 24.478], [6.585, 0.673, 20.86], [9.016, 8.026, 19.78], [1.257, 7.633, 23.019], [10.428, 7.477, 17.107], [2.629, 0.63, 24.488], [2.786, 9.372, 20.337], [1.502, 7.599, 20.858], [3.926, 5.88, 24.115], [0.564, 4.09, 17.139], [6.509, 4.131, 23.012], [4.001, 7.743, 20.184], [10.32, 7.633, 24.542], [5.076, 4.13, 24.539], [2.632, 7.633, 24.49], [9.664, 0.358, 17.583], [1.53, 2.142, 18.829], [9.168, 9.38, 24.11], [2.666, 5.884, 22.533], [0.138, 2.382, 22.721], [5.384, 9.382, 22.722], [4.24, 5.783, 18.638], [9.17, 2.381, 24.11], [5.26, 0.728, 18.776], [0.134, 0.678, 19.293], [5.072, 0.631, 24.541], [2.936, 2.38, 20.403], [7.878, 0.633, 24.475], [10.319, 0.631, 24.539], [0.291, 7.446, 19.006], [6.673, 9.651, 18.656], [7.881, 4.133, 24.487], [6.724, 7.669, 20.936], [6.502, 0.632, 23.009], [7.912, 2.389, 22.526], [7.672, 9.394, 20.391], [0.141, 5.883, 22.726], [10.323, 4.129, 24.541], [9.484, 2.686, 19.255], [1.255, 0.632, 23.017], [9.17, 5.879, 24.112], [3.84, 9.574, 18.403], [1.686, 5.85, 18.889], [6.504, 7.632, 23.009], [5.308, 4.066, 16.902], [3.065, 5.957, 20.405], [1.535, 4.025, 20.836], [1.482, 0.642, 20.929], [2.664, 2.378, 22.535], [7.876, 6.097, 20.312], [5.386, 2.382, 22.721], [7.881, 2.23, 20.409], [9.073, 0.439, 20.494], [5.868, 8.162, 16.343], [4.136, 4.178, 20.585], [8.0, 4.505, 12.887], [4.139, 2.49, 18.758], [9.865, 3.578, 14.504], [4.301, 7.231, 14.466], [0.218, 7.208, 14.94], [9.359, 2.412, 16.491], [1.796, 3.222, 13.951], [3.381, 7.276, 16.661], [5.5, 2.551, 15.309], [6.784, 5.832, 18.76], [2.619, 0.436, 16.593], [0.644, 1.249, 15.159], [2.402, 5.489, 14.671], [7.785, 9.627, 16.375], [5.981, 5.633, 14.23], [4.925, 0.771, 16.759], [7.496, 1.325, 15.784], [2.896, 4.847, 16.847]]}, "structure_after_r2SCAN": {"cell_angstrom": [10.5, 10.5, 30.0], "elements": "O O O O O O O O Si O Si O O O Si O Si O O Si O Si O O Si Si Si O O O Si O O O Si O Si O O O Si O O O O O O O O Si Si Si Si O Si O O O O Si O O Si O Si O Si O O O Si Si Hf O O Hf Hf O O O O Hf O O O O O Hf O Hf O O O O Hf O O Hf O Hf O Hf O O O O O O Hf O O O O Hf Hf Hf O Hf O O Hf O O O Hf O Hf O O O Hf Hf O O Hf O Hf O O O Hf O Hf O O O O O O Nd Nd Nd Nd O Nd O Nd O O Nd O O O Nd", "tags": "00101010110110110010100000011110010101010110100010100010111100111010101121212222121221211112112121121212221122221211212211212212212211211112121111111111111111111111", "positions_angstrom": [[5.346, 7.885, 5.777], [6.791, 5.822, 6.178], [1.528, 9.362, 14.769], [0.037, 2.566, 6.993], [7.124, 6.98, 12.22], [3.437, 4.273, 8.412], [9.124, 7.129, 10.403], [1.665, 0.792, 6.025], [3.347, 9.269, 11.289], [8.12, 2.103, 10.339], [1.586, 2.216, 6.787], [7.356, 5.297, 10.18], [0.238, 8.397, 11.763], [2.336, 8.826, 7.523], [8.282, 0.558, 9.736], [1.803, 3.546, 10.304], [7.77, 0.373, 6.626], [4.191, 5.452, 6.154], [10.364, 3.361, 12.038], [1.474, 7.513, 8.0], [8.282, 1.953, 12.908], [8.383, 5.905, 6.447], [7.542, 0.557, 8.221], [5.347, 9.317, 7.974], [9.937, 8.491, 6.237], [5.214, 8.133, 9.088], [2.143, 9.734, 6.162], [8.539, 6.562, 14.396], [3.323, 8.325, 12.567], [3.968, 8.406, 10.033], [0.401, 9.962, 11.268], [5.153, 6.782, 8.173], [8.458, 3.424, 8.312], [3.44, 2.275, 12.831], [2.932, 2.97, 9.227], [5.867, 2.019, 12.092], [5.375, 6.476, 6.576], [7.363, 0.0, 11.023], [8.534, 5.994, 8.072], [4.302, 0.067, 11.529], [9.028, 3.075, 6.814], [9.462, 9.325, 14.51], [10.021, 4.669, 9.733], [8.937, 9.77, 6.327], [0.706, 5.789, 11.626], [9.098, 7.178, 5.7], [3.725, 9.862, 5.721], [1.899, 6.135, 7.22], [9.814, 10.459, 10.077], [8.52, 4.809, 9.183], [7.531, 6.871, 10.678], [2.922, 4.879, 6.981], [5.168, 9.394, 6.345], [10.449, 7.977, 7.692], [0.257, 10.25, 14.258], [0.84, 8.941, 5.458], [6.625, 7.94, 9.876], [1.933, 9.97, 10.734], [0.299, 0.282, 12.666], [4.31, 1.675, 11.639], [6.382, 10.398, 5.912], [2.355, 1.893, 8.174], [0.198, 7.113, 10.775], [4.067, 2.315, 10.152], [9.027, 3.396, 13.05], [8.192, 1.866, 6.118], [7.34, 1.526, 11.67], [2.261, 3.598, 6.189], [1.317, 7.228, 9.594], [8.988, 4.465, 5.963], [0.526, 4.314, 10.902], [7.397, 5.922, 13.475], [3.824, 2.046, 23.755], [9.671, 5.28, 19.309], [2.535, 3.799, 24.125], [4.66, 7.617, 17.614], [1.158, 3.798, 22.656], [0.036, 9.048, 22.359], [7.816, 5.541, 22.165], [7.811, 9.043, 22.164], [3.868, 0.277, 20.137], [3.821, 9.046, 23.756], [1.021, 9.091, 18.64], [5.289, 5.547, 22.358], [4.975, 7.296, 24.176], [6.922, 3.795, 20.439], [2.562, 9.046, 22.173], [5.466, 3.879, 18.537], [2.964, 2.418, 15.567], [0.37, 3.774, 18.741], [6.635, 1.998, 18.399], [7.78, 7.295, 24.117], [6.463, 0.343, 20.468], [8.897, 7.702, 19.394], [1.158, 7.299, 22.657], [10.464, 7.105, 16.817], [2.53, 0.296, 24.127], [2.641, 9.107, 19.994], [1.427, 7.28, 20.509], [3.826, 5.546, 23.753], [0.591, 3.737, 16.818], [6.41, 3.798, 22.65], [3.911, 7.53, 19.851], [10.221, 7.299, 24.18], [4.977, 3.797, 24.178], [2.532, 7.299, 24.129], [9.377, 0.042, 17.295], [1.429, 1.712, 18.444], [9.069, 9.046, 23.748], [2.566, 5.55, 22.172], [0.039, 2.049, 22.359], [5.285, 9.048, 22.36], [4.297, 5.618, 18.341], [9.071, 2.047, 23.749], [5.147, 0.434, 18.46], [-0.031, 0.323, 18.942], [4.972, 0.298, 24.18], [2.82, 2.06, 20.052], [7.779, 0.299, 24.113], [10.219, 0.297, 24.177], [0.208, 7.101, 18.705], [6.457, 9.229, 18.297], [7.782, 3.8, 24.126], [6.626, 7.303, 20.558], [6.402, 0.298, 22.648], [7.813, 2.055, 22.165], [7.542, 9.039, 20.016], [0.042, 5.549, 22.364], [10.224, 3.796, 24.179], [9.374, 2.388, 18.886], [1.156, 0.298, 22.655], [9.071, 5.545, 23.751], [3.642, 9.37, 18.074], [1.671, 5.5, 18.58], [6.405, 7.298, 22.647], [5.144, 3.822, 16.572], [3.043, 5.709, 20.066], [1.413, 3.634, 20.49], [1.342, 0.325, 20.584], [2.564, 2.044, 22.173], [7.823, 5.746, 19.947], [5.286, 2.048, 22.36], [7.766, 1.906, 20.048], [8.932, 0.112, 20.165], [5.692, 7.981, 15.935], [4.017, 3.888, 20.187], [8.022, 4.581, 12.706], [4.025, 2.161, 18.421], [9.686, 3.535, 14.481], [4.22, 7.039, 14.262], [0.23, 7.125, 14.664], [9.102, 2.157, 16.309], [1.538, 3.087, 13.994], [3.267, 7.049, 16.375], [5.259, 2.233, 15.014], [6.9, 5.33, 18.335], [2.455, 0.381, 16.466], [0.411, 1.152, 15.092], [2.186, 5.322, 14.472], [7.618, 9.43, 15.984], [5.936, 5.567, 14.038], [4.79, 0.482, 16.434], [7.304, 1.101, 15.457], [2.834, 4.683, 16.605]]}, "notes_on_the_results": {"known_limit": "Where our DFT code holds a lanthanide's 4f shell in the core, it uses pslibrary's PAW files with an added f projector. That projector was set by agreement with VASP, so a repeat in VASP isn't wholly independent. "}, "run_times": ["melt and quench of 2 cells with the learned potential PET-MAD, 64 runs (164 atoms): 2,869 to 5,592 s each on 4 vCPUs (AMD EPYC, Intel Xeon).", "r²SCAN relaxation in our DFT code, 127 runs (164 atoms): 146 to 1,504 s each on 16 vCPUs (AMD EPYC, Intel Xeon).", "HSE06 single point in our DFT code, 4 runs (164 atoms): 504 to 680 s each on 16 vCPUs (AMD EPYC, Intel Xeon)."]}